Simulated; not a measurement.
{"formula": "ZnScVO4", "space_group": "C2/m", "property": "band gap and magnetic moments under pressure", "method": {"name": "r²SCAN+U (U = 1 eV on V), from cells of slightly less and more volume with the shape and atoms relaxed, at 0 K", "program": "dft", "known_error": "In our tests of r²SCAN on nine mostly stiff crystals without moments, the gap's dE/d ln V was on average 1.0 eV from the measured one and its dE/dP 7 meV per GPa, though a soft crystal's error per GPa can be many times that, and those tests say nothing of a magnet's slopes."}, "notes": ["The remaining notes are on the crystal's structure and ground state.", "In our tests on oxides, the gap in r²SCAN with a U missed measured ones by 0.5 eV on average, and was about as often too wide as too narrow.", "r²SCAN+U can choose the wrong magnetic order, or give one to a crystal that really has none.", "With a U, an order of the d orbitals can distort a crystal far more than it really does."], "caution": "Some of these results are doubtful; see the notes after them.", "values": {"gap_slope_with_pressure_meV_per_GPa": -10.8, "gap_slope_with_log_volume_eV": 1.89, "least_direct_gap_slope_with_log_volume_eV": 1.27, "log_moment_slope_with_log_volume": 0.25, "hydrostatic_bulk_modulus_GPa": 174}, "structure": {"cell": {"a": 10.495, "b": 5.975, "c": 6.16, "beta": 125.52}, "sites": [["Zn", "4i", 0.3753, 0, 0.6229], ["Sc", "2a", 0, 0, 0], ["Sc", "2c", 0, 0, 0.5], ["V", "4e", 0.25, 0.25, 0], ["O", "4i", 0.2441, 0, 0.2268], ["O", "4i", 0.2455, 0, 0.7694], ["O", "8j", 0.0157, 0.2362, 0.7647]], "relaxed_in": "r²SCAN+U (U = 1 eV on V)", "starting_structure": "a calculated one from the Alexandria database"}, "ground_state": {"method": "r²SCAN+U", "program": "dft", "energy_above_hull_meV_per_atom": 30, "band_gap_eV": 1.2, "magnetic_order": "antiferromagnetic"}, "notes_on_the_results": {"notes": ["With 2% less and more volume (steps of 0.02 in ln V), and the shape and atoms relaxed, in the same magnetic order, the pressure changes by +3.63 and −3.33 GPa, which is a bulk modulus of 174 GPa. Each 1% of volume changes a by 0.32%, b by 0.42% and c by 0.30%, and the angles too.", "The r²SCAN+U gap changes by −38 meV when squeezed and by +38 meV when stretched, so dE/d ln V is 1.89 eV and dE/dP is −10.8 meV per GPa.", "The least direct gap changes by −25 meV when squeezed and by +26 meV when stretched, so its dE/d ln V is 1.27 eV and its dE/dP is −7.3 meV per GPa.", "The integral of the spin density's size, which is 0.29 μB per atom, changes by −0.51% when squeezed and by +0.49% when stretched, so d ln m/d ln V is 0.25.", "A small strain leads to a lower energy, so the structure may be unstable, and these results are for it with its symmetry kept.", "The remaining notes are on the crystal's structure and ground state.", "The crystal's structure is within 0.1 Å of space group Imma.", "The crystal's relaxation began in space group Imma with 14 atoms in the primitive cell, and didn't keep that symmetry."]}, "run_times": {"this_property": ["r²SCAN+U relaxation in a fixed cell, 7 runs (28 atoms, 120 k-points, spin-polarised): from 41 s (1 step) to 3.1 min (5 steps) on 16 vCPUs (AMD EPYC), summing to 12 min.", "r²SCAN+U single point with band energies, 3 runs (28 atoms, 120 k-points, bands at 40 k-points, spin-polarised): 32 to 46 s each on 16 vCPUs (AMD EPYC), summing to 2.0 min.", "Together these used 3.8 vCPU-hours."]}}